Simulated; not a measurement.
{"formula": "MoSe2", "space_group": "P6_3/mmc", "property": "point defect", "of": {"defect": "Se on Mo's site"}, "method": {"name": "DD-RSH-CAM supercell at one k-point, with the atoms held where r²SCAN+rVV10 left them after a search in PBEsol, and corrected for its size", "program": "VASP 6.6.1, with our DFT code for the band gap and the permittivities, and pydefect 0.10.1 for the correction", "known_error": "This sort of defect wasn't checked systematically, but donors' levels deeper than 0.1 eV were 0.4 eV from measured ones on average, and anion vacancies' 0.2 eV."}, "notes": ["Charges from +2 to −2 were calculated, in a supercell of 54 atoms whose images lie 9.9 Å apart. There, at one mean-value k-point, away from Γ, VASP relaxed 18 defect structures with PBEsol, and then, with r²SCAN+rVV10, the best at each charge that the defect held. A relaxation stops, often at its first step in the second functional, once it is predicted to gain under 4 meV more in the first or 8 meV in the second, and that gain is counted. One that runs out of steps may have up to 50 meV left. The size correction (after Kumagai and Oba) uses a static permittivity of 6.5 to 16.3 by axis.", "VASP then ran DD-RSH-CAM on six of the defect's structures and on the perfect cell, with the atoms held. Those are the states that were stable in r²SCAN or might become so, and the hybrid hasn't tested any other charge. The valence-band top is the perfect cell's highest level, moved by r²SCAN's step from its k-point to the true top, and the gap of 1.4 eV is DD-RSH-CAM's by our DFT code. DD-RSH-CAM's share of exact exchange falls from 100% at short range to 8% at long range, which is the inverse of the crystal's electronic permittivity, and is half way between at 0.4 Å. Where a band edge is made of d levels whose shell isn't full, DD-RSH-CAM's gap can be far too wide: by 1 to 3 eV in the monoxides from MnO to NiO (Liu et al., 2020, J. Phys.: Condens. Matter 32, 015502). In our tests it is 0.7 eV too wide in TiO₂, whose shell is empty, and in LiCoO₂, whose cobalt has no moment, it is 6.5 eV where HSE06 gives 4.2.", "Only the nearest neighbours are listed, so longer bonds may be left out.", "The remaining notes are on the crystal's structure and ground state.", "A real form can lie above another if it is made at high pressure or temperature. DFT can also misrank two forms, as r²SCAN puts rutile above anatase, and hcp Co above bcc."], "caution": "Some of these results are doubtful; see the notes after them.", "structure": {"cell": {"a": 3.309, "c": 13.224}, "sites": [["Mo", "2b", 0, 0, 0.25], ["Se", "4f", "1/3", "2/3", 0.1248]], "relaxed_in": "r²SCAN+rVV10", "starting_structure": "a calculated one from the Materials Project"}, "values": {"host_band_gap_eV": 1.45, "stable_charges": [0, -1], "further_charges_may_be_stable": true, "transition_levels": [{"charges": "0/-1", "above_valence_band_eV": 0.73, "below_conduction_band_eV": 0.72}]}, "ground_state": {"method": "r²SCAN+rVV10", "program": "our DFT code", "energy_above_hull_meV_per_atom": 6, "magnetic_order": "none"}, "notes_on_the_results": {"notes": ["The perfect crystal gains by a distortion that a defect or a carrier set off in another calculation, so it is probably unstable at 0 K, and these numbers are for the undistorted form.", "A charge of +1 isn't counted, since its last carriers may belong to the host, and stay near the defect only in so small a cell. But it may be a real state of the defect.", "As the Fermi level rises through the gap, the defect's charge seems to go from +1 to 0, then −1. (+1/0) isn't settled, and came out 0.17 eV above the valence-band top and 1.28 eV below the conduction-band bottom. (0/−1) lies 0.73 eV above the valence-band top and 0.72 eV below the conduction-band bottom.", "Counting from the valence-band top, the study from r²SCAN+rVV10's energies, in HSE06's gap of 1.5 eV, has (0/−1) at 0.74 eV; (−1/−2) at 1.36 eV. That puts (0/−1) 0.73 eV and (−1/−2) 0.11 eV below HSE06's conduction-band bottom.", "At a charge of +1, with one unpaired electron and 76% of the atoms' spin on three Mo and two Se, it has 4 Se at 2.52 Å and 2 Mo at 2.73 Å, where Mo had 6 Se at 2.53 Å, and lies 0.8 Å off the site. At a charge of 0, it has 4 Se at 2.53 Å and 2 Mo at 2.75 Å, where Mo had 6 Se at 2.53 Å, and lies 0.7 Å off the site. At a charge of −1, with one unpaired electron and 70% of the atoms' spin on three Mo, it has 4 Se at 2.52 Å and 2 Mo at 2.75 Å, where Mo had 6 Se at 2.53 Å, and lies 0.8 Å off the site.", "The remaining notes are on the crystal's structure and ground state.", "The crystal lies 6 meV per atom above another structure of this formula, one from the Materials Project in space group R3m.", "At its size, the gap in r²SCAN+rVV10 is typically 20 to 40% too narrow, by our tests, and can be under half the real one."]}, "run_times": {"this_property": ["Our DFT code, r²SCAN DFPT permittivity and Born charges with their ground state (6 atoms, 128 k-points, 128-point k-mesh for the density and further k-points of its own for the field's response): 27 s on 4 vCPUs (Intel Xeon 6975P-C).", "Our DFT code, RPA@r²SCAN dielectric matrix at one q-point with its ground state (6 atoms, 9 k-points, 1,126 empty bands, 150 eV screening cutoff): 11 s on 16 vCPUs (Intel Xeon).", "Our DFT code, DD-RSH-CAM single point (6 atoms, 128 k-points): 19 s on 16 vCPUs (AMD EPYC).", "Our DFT code, DD-RSH-CAM's screened stand-in single point with band energies (6 atoms, 128 k-points, bands at 3 k-points): 21 s on 16 vCPUs (AMD EPYC).", "Our DFT code, r²SCAN single point, 2 runs (6 atoms): 4 s (98 k-points) and 5 s (363 k-points) on 4 vCPUs (Intel Xeon).", "Our DFT code, r²SCAN single point with band energies, 4 runs (6 atoms): from 3 s (98 k-points, bands at 22 k-points) to 7 s (98 k-points, bands at 70 k-points) on 4 vCPUs, summing to 19 s.", "Our DFT code, HSE06 single point with band energies (6 atoms, 128 k-points, bands at 3 k-points): 32 s on 16 vCPUs (AMD EPYC).", "Our DFT code, r²SCAN DFPT Γ-point phonons, permittivity and Born charges with their ground state (6 atoms, 128 k-points, 128-point k-mesh for the density and further k-points of its own for the field's response): 53 s on 4 vCPUs (AMD EPYC).", "pydefect, finite-size charge corrections, 28 runs: 2 to 4 s each on 4 vCPUs, summing to 72 s.", "Its runs, timed or not, include those on the perfect crystal, and the semilocal search for the defect's structures."]}}